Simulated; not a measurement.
{"material": "amorphous Fe₅₆B₂₇Ge₁₁C₆", "nominal_atomic_percent": {"B": 27.0, "C": 6.0, "Fe": 56.0, "Ge": 11.0}, "how_its_cells_were_made": "The learned potential PET-OMat-S 1.0 cooled 4 melts of about 100 atoms (starting temperature 2300 to 2500 K) at 64 to 69 K/ps, with its pressure corrected to DFT's, to 45% of their starting temperature, and then to 300 K in a few ps. VASP, in r²SCAN at one k-point, with collinear spin from a ferromagnetic start, then relaxed each glass's atoms and volume at 0 K. So fast a quench leaves more disorder than a real glass has, and the composition may really crystallise or unmix.", "cell": "Number 2 of 4. One cell's values scatter about the glass's.", "atoms_in_the_cell": {"B": 28, "C": 6, "Fe": 57, "Ge": 11}, "structure": {"method": "A learned potential's quench, relaxed in r²SCAN by VASP.", "cubic_cell_side_angstrom": 10.144, "positions_angstrom": {"B": [[7.37, 7.6, 4.8], [8.51, 6.33, 4.38], [2.27, 5.19, 8.22], [5.29, 10.06, 5.29], [6.41, 0.22, 1.21], [2.2, 5.63, 5.75], [9.57, 5.61, 0.66], [3.41, 2.05, 9.46], [0.26, 7.24, 7.59], [2.17, 4.27, 1.02], [4.25, 9.97, 3.89], [7.45, 9.13, 3.78], [1.58, 3.42, 2.57], [5.35, 6.25, 3.06], [2.93, 2.56, 3.45], [1.75, 7.31, 1.21], [7.46, 0.43, 7.41], [1.29, 2.02, 3.84], [0.2, 9.64, 2.81], [2.98, 5.83, 0.98], [6.16, 3.28, 10.04], [2.29, 7.27, 5.14], [5.39, 7.81, 2.08], [2.28, 5.98, 3.99], [6.44, 9.14, 2.39], [9.69, 6.75, 3.17], [8.28, 1.87, 2.69], [0.19, 2.44, 5.16]], "C": [[0.7, 9.6, 4.33], [8.47, 3.25, 1.86], [8.65, 1.04, 8.22], [0.73, 2.21, 0.08], [4.42, 2.71, 6.42], [5.94, 4.78, 0.0]], "Fe": [[4.16, 3.81, 0.46], [9.23, 8.4, 4.16], [8.65, 5.12, 2.56], [5.19, 1.45, 10.11], [0.38, 6.24, 5.03], [6.36, 0.84, 3.66], [4.12, 5.52, 8.9], [2.32, 7.0, 7.33], [6.62, 5.51, 4.46], [7.37, 7.26, 2.65], [6.63, 5.99, 8.69], [1.11, 5.59, 2.33], [8.59, 7.04, 6.47], [6.29, 4.39, 2.21], [4.86, 3.14, 8.27], [7.2, 9.44, 5.77], [7.42, 1.94, 0.84], [4.73, 3.67, 4.61], [7.12, 2.3, 8.47], [8.34, 9.92, 2.04], [0.54, 5.1, 7.21], [1.78, 3.97, 4.64], [9.09, 6.43, 8.96], [7.05, 8.33, 8.01], [3.54, 4.63, 2.73], [1.35, 7.92, 3.34], [9.62, 2.54, 8.86], [3.74, 1.41, 5.1], [5.09, 6.14, 1.03], [8.63, 2.09, 6.41], [3.4, 7.61, 10.02], [1.51, 0.78, 9.34], [8.04, 4.27, 0.11], [9.79, 3.15, 3.34], [5.48, 8.24, 4.14], [1.11, 8.26, 9.32], [9.22, 0.78, 4.24], [0.28, 1.32, 1.82], [1.25, 5.86, 9.81], [3.45, 7.24, 2.62], [0.82, 8.52, 5.97], [3.24, 1.52, 7.52], [9.08, 4.36, 5.33], [4.55, 9.72, 1.93], [9.79, 7.51, 1.31], [0.13, 3.71, 0.99], [1.41, 0.74, 5.64], [2.59, 2.05, 1.24], [6.07, 1.71, 6.2], [2.0, 3.44, 9.19], [3.56, 8.84, 5.57], [7.4, 0.01, 9.51], [9.29, 9.26, 7.62], [2.26, 0.28, 3.34], [4.15, 6.18, 5.0], [5.23, 10.04, 7.43], [3.19, 4.2, 6.71]], "Ge": [[2.4, 9.47, 7.63], [8.35, 4.4, 7.71], [5.13, 9.22, 9.72], [4.77, 2.16, 2.38], [7.46, 7.6, 0.25], [5.65, 5.1, 6.67], [9.62, 9.7, 0.07], [2.31, 9.53, 1.14], [7.24, 3.05, 4.49], [4.76, 7.52, 7.47], [1.09, 2.65, 7.08]]}}, "density": {"method": "The volume that VASP's r²SCAN gave after the learned potential's quench.", "known_error": "Against 31 measured amorphous metals it was 3% high on average, and its root-mean-square error in a change was 9%.", "g_per_cm3": 6.93}}